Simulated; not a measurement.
{"material": "amorphous SiO₂/largely crystalline HfO₂ with an oxide layer of 50% Ag and 50% Ba", "family": "dipole layers between amorphous silica and largely crystalline hafnia", "design": {"dopant": "Ag", "codopant": "Ba", "share": 50}, "added_cations_1e14_per_cm2": {"Ag": 3.63, "Ba": 3.63}, "method": "Learned potentials made this structure. NEP89 quenched the two films, and PET-MAD relaxed them, and then, with every mass set to 25 u, melted the middle of the stack at 5000 K, held it at 3200 K for 4.5 ps, cooled it to 1400 K in 9 ps and then to 100 K, and relaxed it. r²SCAN at 500 eV (PAW, Γ point, dipole correction) then relaxed it for up to 12 steps, towards 0.12 eV/Å. Atoms tagged 0 stayed where the potentials put them, and those tagged 2 moved as one body. The undoped stacks' and crystalline oxides' values were calculated beforehand in the DFT code, with the same PAW files. A threshold shift is the vacuum step of a blank, which is the same stack with a layer of HfO₂, less this stack's.", "check_against_measurements": "This method missed its check: for six elements, differences between mean shifts were 0.32 V off, where 0.25 was allowed and predicting no change gives 0.44. That supports a large change's direction, and not its size. The other quantities are unchecked. No measured shift was compared for Ag. No measured shift was compared for Ba.", "limits": "There is no silicon channel, gate metal or fixed charge, and the layer was put at the interface by hand. The potentials have no explicit long-range electrostatics. PET-MAD's energies favour large dipoles more than r²SCAN's do, so it probably exaggerates differences between layers. The slab's free faces can set its gap. The melt's height is fixed by an assumed volume for each oxide, which the added thickness mostly repeats.", "note": "This is one small glass. Its step scatters from glass to glass by 0.6 to 1.2 V, depending on the layer, so only the mean of many is a prediction. A state's shares are as the DFT code divides it among the atoms, and another division would give other shares.", "zero_of_the_shifts": "The blank only adds HfO₂ to HfO₂, which should shift nothing, yet its vacuum step lies 0.26 ± 0.05 V from that of the stack with no layer, for an unknown cause. So the zero of these shifts is unsure by about that much, and those from the blank were mostly more negative than the measured ones.", "threshold_shift_of_all_cells_V": {"mean": -1.157, "standard_error": 0.089, "cells": 121, "mean_from_the_stack_with_no_layer": -0.899}, "r2SCAN": {"vacuum_step_hafnia_less_silica_eV": -0.941, "slab_gap_eV": 2.307, "highest_filled_state_shares": {"Si": 0.02, "O": 0.77, "Hf": 0.01, "Ag": 0.16, "Ba": 0.04}, "lowest_empty_state_shares": {"Si": 0.04, "O": 0.37, "Hf": 0.01, "Ag": 0.49, "Ba": 0.09}, "threshold_shift_V": -0.854, "largest_force_left_eV_per_angstrom": 0.555, "dopants": {"Ag": {"effective_coordination_number": 2.75, "oxygen_bond_angstrom": 2.212, "share_of_its_oxygens_on_Si": 0.5, "share_of_its_oxygens_on_Hf": 0.5}, "Ba": {"effective_coordination_number": 4.53, "oxygen_bond_angstrom": 2.659, "share_of_its_oxygens_on_Si": 0.5, "share_of_its_oxygens_on_Hf": 0.5}}, "Si_O_Si_bridges": 46, "oxygens_on_one_Si": 5, "O_O_bonds": 0}, "structure_from_the_learned_potentials": {"cell_angstrom": [10.5, 10.5, 29.0], "elements": "Si O O Si O O Si O O O O O O O O O O O Si Si O Si O O O O Si Si O O Si O O Si Si O Si O Si Si O O O O Si Si O O O O O O O Si Si O O O Si Si Si O O Si O O O Si O O O Si O O O O Hf O O O O Hf O O O O Hf O O O O O O Hf O Hf O O Hf O O O O Hf Hf Hf Hf Hf O Hf Hf Hf Hf O Hf Hf Hf O Hf O O O O Hf O Hf O O O O O O O O O O Hf O O Hf O Hf O O Ag Ba Ag O Ba Ba O Ba Ag O O O Ag O", "tags": "00100110100011011001000010011011101100100111100001101101110010010111010111121121111211222212122221221222112121112122112211122111221212221122211211111111111111", "positions_angstrom": [[9.808, 4.388, 6.089], [6.827, 3.411, 7.883], [9.602, 6.357, 12.094], [0.954, 9.727, 6.536], [6.502, 7.398, 5.54], [5.074, 6.923, 9.879], [3.066, 4.522, 9.27], [2.878, 5.903, 8.445], [8.685, 7.444, 9.881], [0.759, 0.532, 5.55], [5.803, 4.938, 6.092], [9.678, 7.114, 7.544], [6.014, 5.04, 14.628], [5.758, 1.083, 13.546], [9.866, 4.404, 7.704], [3.022, 8.273, 9.451], [7.268, 1.092, 11.674], [4.779, 7.23, 7.377], [6.358, 0.833, 6.524], [8.651, 0.441, 11.261], [8.28, 4.0, 5.694], [10.03, 7.358, 5.981], [0.396, 3.266, 5.596], [7.738, 0.859, 7.423], [6.285, 4.657, 10.054], [0.888, 8.255, 5.855], [6.811, 3.658, 6.286], [10.077, 6.922, 10.644], [2.238, 10.029, 11.29], [4.859, 0.7, 7.24], [0.109, 4.239, 9.12], [3.04, 7.68, 12.189], [5.661, 3.388, 12.497], [3.263, 0.778, 7.675], [5.83, 3.349, 9.189], [3.67, 4.934, 10.799], [3.914, 7.117, 8.72], [10.159, 9.804, 7.558], [5.749, 1.75, 11.976], [6.037, 6.415, 6.735], [4.265, 3.652, 8.702], [0.139, 3.891, 12.626], [4.135, 1.188, 11.754], [1.669, 3.77, 9.099], [5.21, 5.596, 10.765], [0.844, 1.93, 6.401], [7.196, 6.24, 7.894], [6.655, 10.052, 5.543], [10.175, 5.834, 5.414], [1.715, 2.132, 11.336], [0.146, 5.686, 9.81], [2.39, 1.992, 6.964], [0.732, 8.011, 10.769], [2.812, 0.986, 10.856], [7.415, 8.677, 5.937], [8.718, 9.431, 11.882], [9.961, 3.19, 10.178], [3.105, 0.985, 9.27], [9.21, 0.554, 8.07], [8.287, 7.394, 8.312], [0.172, 2.631, 11.541], [6.299, 2.237, 5.68], [8.869, 8.301, 5.293], [2.322, 8.416, 10.963], [10.222, 1.77, 7.601], [8.058, 4.423, 12.942], [5.776, 2.14, 10.204], [6.468, 4.615, 13.171], [7.6, 8.695, 7.58], [9.006, 0.406, 9.666], [2.43, 9.941, 7.204], [9.554, 5.063, 13.123], [7.875, 3.048, 17.922], [7.892, 8.234, 18.001], [6.172, 8.035, 19.807], [6.201, 9.038, 23.696], [6.216, 4.206, 18.498], [2.636, 8.026, 19.686], [2.703, 9.041, 23.698], [2.733, 5.49, 19.898], [9.719, 7.969, 19.716], [9.652, 9.378, 18.156], [2.418, 2.692, 19.093], [4.448, 6.635, 21.693], [0.89, 8.041, 17.839], [4.457, 8.235, 17.98], [4.446, 2.637, 23.27], [9.699, 6.599, 23.654], [0.949, 9.36, 21.884], [2.699, 3.786, 23.707], [7.9, 5.58, 18.02], [6.197, 1.344, 23.64], [4.659, 5.578, 18.059], [2.7, 10.475, 22.164], [0.942, 1.39, 21.684], [6.201, 10.476, 22.167], [4.445, 1.385, 21.684], [9.745, 5.608, 14.604], [9.701, 10.479, 22.17], [9.701, 9.043, 23.702], [9.584, 5.45, 20.062], [4.45, 9.358, 21.878], [7.95, 1.388, 21.688], [4.451, 7.891, 23.274], [0.979, 1.371, 19.592], [7.929, 1.549, 19.522], [0.947, 2.637, 23.274], [2.964, 4.39, 17.989], [6.194, 3.786, 23.697], [0.986, 6.834, 19.514], [7.889, 6.97, 19.614], [9.519, 4.338, 18.452], [7.952, 7.892, 23.275], [4.398, 0.281, 18.02], [6.198, 5.226, 22.173], [2.698, 5.227, 22.18], [4.429, 6.947, 19.567], [4.612, 3.063, 17.945], [0.95, 7.894, 23.279], [9.698, 1.347, 23.645], [9.804, 1.356, 12.024], [2.727, 0.271, 20.023], [9.864, 2.686, 19.474], [9.7, 5.229, 22.181], [7.953, 6.638, 21.692], [2.752, 9.405, 18.028], [9.64, 0.181, 19.988], [6.193, 0.275, 19.932], [7.95, 4.112, 21.887], [7.954, 9.36, 21.882], [6.257, 5.485, 20.074], [2.7, 6.598, 23.65], [9.345, 9.271, 15.98], [2.695, 1.344, 23.635], [0.949, 4.113, 21.892], [6.203, 6.596, 23.645], [6.119, 9.46, 18.124], [0.9, 0.152, 18.019], [4.445, 4.109, 21.882], [7.948, 2.64, 23.274], [9.697, 3.788, 23.706], [4.41, 1.61, 19.483], [6.21, 2.76, 19.879], [0.946, 6.64, 21.696], [0.836, 6.338, 15.989], [7.318, 1.11, 15.476], [9.195, 9.322, 13.89], [6.217, 9.456, 16.124], [4.096, 9.74, 13.912], [3.272, 5.204, 13.783], [2.83, 9.348, 16.039], [7.515, 7.075, 15.738], [7.228, 7.823, 11.909], [0.816, 5.164, 18.118], [7.969, 0.284, 17.985], [2.601, 4.722, 16.11], [0.871, 9.226, 15.545], [5.86, 5.961, 12.235]]}, "structure_after_r2SCAN": {"cell_angstrom": [10.5, 10.5, 29.0], "elements": "Si O O Si O O Si O O O O O O O O O O O Si Si O Si O O O O Si Si O O Si O O Si Si O Si O Si Si O O O O Si Si O O O O O O O Si Si O O O Si Si Si O O Si O O O Si O O O Si O O O O Hf O O O O Hf O O O O Hf O O O O O O Hf O Hf O O Hf O O O O Hf Hf Hf Hf Hf O Hf Hf Hf Hf O Hf Hf Hf O Hf O O O O Hf O Hf O O O O O O O O O O Hf O O Hf O Hf O O Ag Ba Ag O Ba Ba O Ba Ag O O O Ag O", "tags": "00100110100011011001000010011011101100100111100001101101110010010111010111121121111211222212122221221222112121112122112211122111221212221122211211111111111111", "positions_angstrom": [[9.808, 4.388, 6.089], [6.827, 3.411, 7.883], [9.589, 6.336, 12.125], [0.954, 9.727, 6.536], [6.502, 7.398, 5.54], [5.059, 6.856, 9.895], [3.032, 4.497, 9.223], [2.878, 5.903, 8.445], [8.645, 7.39, 9.889], [0.759, 0.532, 5.55], [5.803, 4.938, 6.092], [9.678, 7.114, 7.544], [5.967, 4.783, 14.644], [5.901, 0.691, 13.118], [9.866, 4.404, 7.704], [3.016, 8.28, 9.413], [7.476, 1.687, 11.571], [4.779, 7.23, 7.377], [6.358, 0.833, 6.524], [8.581, 0.6, 11.196], [8.28, 4.0, 5.694], [10.03, 7.358, 5.981], [0.396, 3.266, 5.596], [7.738, 0.859, 7.423], [6.237, 4.552, 10.106], [0.888, 8.255, 5.855], [6.811, 3.658, 6.286], [10.034, 6.884, 10.661], [2.212, 10.014, 11.248], [4.859, 0.7, 7.24], [0.085, 4.209, 9.124], [2.945, 7.589, 12.073], [5.525, 3.269, 12.473], [3.263, 0.778, 7.675], [5.815, 3.286, 9.164], [3.598, 4.88, 10.757], [3.914, 7.117, 8.72], [10.159, 9.804, 7.558], [5.753, 1.72, 11.811], [6.037, 6.415, 6.735], [4.265, 3.652, 8.702], [0.039, 3.831, 12.601], [4.069, 1.269, 11.708], [1.642, 3.752, 9.032], [5.143, 5.506, 10.774], [0.844, 1.93, 6.401], [7.196, 6.24, 7.894], [6.655, 10.052, 5.543], [10.175, 5.834, 5.414], [1.694, 2.156, 11.296], [0.129, 5.641, 9.851], [2.39, 1.992, 6.964], [0.652, 8.023, 10.711], [2.772, 0.988, 10.838], [7.415, 8.677, 5.937], [8.269, 9.572, 11.631], [9.938, 3.139, 10.153], [3.071, 0.977, 9.254], [9.21, 0.554, 8.07], [8.287, 7.394, 8.312], [0.138, 2.577, 11.52], [6.299, 2.237, 5.68], [8.869, 8.301, 5.293], [2.248, 8.405, 10.896], [10.222, 1.77, 7.601], [7.931, 4.407, 12.786], [5.707, 1.974, 10.049], [6.352, 4.478, 13.144], [7.6, 8.695, 7.58], [9.007, 0.472, 9.638], [2.43, 9.941, 7.204], [9.428, 4.986, 13.08], [7.528, 2.954, 17.346], [7.568, 8.166, 17.531], [5.827, 7.929, 19.295], [5.844, 8.922, 23.153], [5.859, 4.124, 17.891], [2.298, 7.902, 19.197], [2.345, 8.925, 23.155], [2.39, 5.374, 19.395], [9.383, 7.848, 19.228], [9.336, 9.294, 17.697], [2.094, 2.59, 18.618], [4.09, 6.519, 21.15], [0.562, 7.992, 17.37], [4.113, 8.156, 17.489], [4.088, 2.521, 22.727], [9.342, 6.483, 23.112], [0.592, 9.244, 21.341], [2.342, 3.67, 23.164], [7.555, 5.504, 17.483], [5.839, 1.228, 23.097], [4.278, 5.489, 17.51], [2.342, 10.359, 21.621], [0.584, 1.274, 21.142], [5.844, 10.36, 21.624], [4.088, 1.269, 21.141], [9.548, 5.416, 14.598], [9.343, 10.363, 21.627], [9.344, 8.927, 23.159], [9.207, 5.314, 19.515], [4.093, 9.242, 21.336], [7.592, 1.272, 21.145], [4.094, 7.775, 22.731], [0.625, 1.296, 19.062], [7.584, 1.491, 18.995], [0.589, 2.521, 22.732], [2.604, 4.276, 17.516], [5.837, 3.67, 23.154], [0.641, 6.727, 19.006], [7.542, 6.855, 19.094], [9.177, 4.269, 17.86], [7.595, 7.776, 22.732], [4.076, 0.204, 17.498], [5.84, 5.11, 21.63], [2.341, 5.111, 21.637], [4.094, 6.834, 19.041], [4.248, 2.966, 17.404], [0.593, 7.778, 22.736], [9.34, 1.231, 23.102], [9.902, 1.22, 12.001], [2.371, 0.151, 19.474], [9.523, 2.594, 18.867], [9.342, 5.113, 21.638], [7.595, 6.522, 21.149], [2.411, 9.322, 17.591], [9.305, 0.092, 19.471], [5.848, 0.187, 19.414], [7.593, 3.996, 21.344], [7.596, 9.244, 21.339], [5.892, 5.37, 19.513], [2.342, 6.482, 23.108], [9.07, 9.265, 15.587], [2.338, 1.228, 23.092], [0.591, 3.997, 21.349], [5.845, 6.48, 23.102], [5.783, 9.37, 17.634], [0.552, 0.096, 17.49], [4.087, 3.993, 21.339], [7.59, 2.524, 22.731], [9.339, 3.672, 23.164], [4.072, 1.525, 18.947], [5.868, 2.681, 19.297], [0.588, 6.524, 21.154], [0.828, 6.478, 15.557], [7.299, 1.114, 15.101], [8.835, 9.259, 13.548], [5.935, 9.354, 15.645], [4.079, 9.571, 13.737], [3.032, 5.054, 13.469], [2.516, 9.292, 15.61], [7.319, 7.029, 15.304], [6.843, 7.934, 11.594], [0.48, 5.09, 17.624], [7.628, 0.205, 17.502], [2.2, 4.548, 15.646], [0.604, 9.221, 14.951], [5.698, 5.848, 12.276]]}, "run_times": ["melt and quench of 2 cells with the learned potential PET-MAD, 64 runs (158 atoms): 1,926 to 5,491 s each on 4 vCPUs (AMD EPYC, Intel Xeon).", "r²SCAN relaxation, 122 runs (158 atoms): 113 to 1,238 s each on 16 vCPUs (AMD EPYC, Intel Xeon).", "HSE06 single point, 3 runs (158 atoms): 436 to 869 s each on 16 vCPUs (AMD EPYC, Intel Xeon)."]}